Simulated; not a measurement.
{"formula": "TiNb3Al2C2", "space_group": "P3m1", "property": "optical response and colour of a metal", "method": {"name": "r²SCAN", "program": "dft", "known_error": "In our tests on 21 metals, its reflectance near 633 nm missed the measured one by 4 percentage points in the median, but by 19 to 28 in copper, TiN and AuAl₂, and in an earlier test by 38 in VN."}, "notes": ["The spectrum is that of independent particles, without local fields or spin–orbit coupling. The free electrons' damping isn't calculated, but taken as 0.1 eV. The transitions between bands are smeared by 0.1 eV, and their lifetimes, which would smooth peaks and dips, are left out.", "A reflectance is a flat surface's at normal incidence, and the colour is that of its mirror reflection in daylight. They and ε are means over polarisations. The film is free-standing and has that mean ε, and the sunlight is AM1.5G. The sphere is far smaller than the wavelength, and a value for a range is a mean over photon energy. The dip is the lowest clear local minimum from 390 to 750 nm, and its place is only rough.", "The lowest plasmon is taken as the first energy at which ε₁ rises through zero with an ε₂ under 2, or under 5 if that zero is sharp. The strongest peak of energy loss can lie far higher. Over 8 eV ε₁ often grazes zero, so the plasmon can be many eV wide, and another zero could have counted. Its energy hasn't been tested against measurement."], "structure": {"cell": {"a": 3.084, "c": 13.939}, "sites": [["Ti", "1a", 0, 0, 0], ["Nb", "1a", 0, 0, 0.3233], ["Nb", "1b", "1/3", "2/3", 0.5035], ["Nb", "1b", "1/3", "2/3", 0.8266], ["Al", "1a", 0, 0, 0.6648], ["Al", "1b", "1/3", "2/3", 0.1615], ["C", "1c", "2/3", "1/3", 0.4132], ["C", "1c", "2/3", "1/3", 0.9188]], "relaxed_in": "r²SCAN", "starting_structure": "a calculated one from the Materials Project"}, "values": {"unscreened_plasma_energy_of_free_electrons_eV": 3.66, "least_unscreened_plasma_energy_over_polarisations_eV": 1.92, "polarisation_of_plasmon_and_onset": "across c", "lowest_plasmon_eV": 19.1, "interband_onset_eV": null, "reflectance_percent": {"450 nm": 46, "550 nm": 43, "633 nm": 46, "650 nm": 47}, "permittivity_at_633_nm": {"ε1": 4.3, "ε2": 16}, "dip_in_reflectance": {"wavelength_nm": 560, "reflectance_percent": 43}, "interband_ε2": {"0.5 eV": 48, "0.75 eV": 29, "1 eV": 26, "1.25 eV": 25, "1.5 eV": 22, "2 eV": 15, "3 eV": 18, "5 eV": 15}, "colour_CIELAB": {"L*": 72, "a*": 3, "b*": -2, "C*": 4}, "sunlight_absorbed_by_an_opaque_piece_percent": 48, "daylight_through_a_10_nm_film_percent": 29, "width_of_hyperbolic_range_eV": 0.0, "absorption_of_a_small_sphere_in_water_um2_per_um3": {"400 to 700 nm": 12, "700 to 1350 nm": 5.3}, "mean_interband_ε2_from_800_to_2500_nm": 28}, "ground_state": {"method": "r²SCAN", "program": "dft", "energy_above_hull_meV_per_atom": 9, "magnetic_order": "none"}, "notes_on_the_results": {"notes": ["The free electrons' plasma energy is 3.66 eV (4.3 across c and 1.9 along c). The plasmon is given for light polarised across c, where the crystal conducts best. That polarisation's ε₁ first rises through zero at 1.16 eV, but with an ε₂ of 29 that is too damped to count as a plasmon. The lowest zero that is sharp, or has little loss, is the plasmon at 19.10 eV.", "Up to 8 eV, the mean ε₂ of the transitions between bands has local peaks of 19 at 2.9 eV and 15 at 5.0 eV. For light polarised across c, the ε₂ of the transitions between bands is already over 1 at 0.3 eV, the lowest energy that is looked at, so no onset is given. A clear window, in which it stays under 1 just above the plasmon, is looked for only where the plasmon lies under 5 eV.", "The absorption of a small sphere of it in water has no strong, clear peak between 0.5 and 5 eV, but rises to 32 μm² per μm³ by 5 eV. The sphere's plasmon needs ε₁ near −3.5 and a small ε₂.", "From 0.3 eV, the lowest energy that is looked at, to 1.15 eV, ε₁ is negative for one polarisation and positive for another, and that is the widest of several such stretches. But to count as hyperbolic it has to be larger in size than ε₂ in both, and no such range is 0.05 eV wide. Within that stretch it comes nearest at 0.52 eV, where ε is −41 + 62i across c and 14 + 45i along c."]}, "run_times": {"this_property": ["r²SCAN single point with independent-particle optics (8 atoms, 784 k-points, 56 empty bands): 37 min on 4 vCPUs (AMD EPYC 7R43)."]}}